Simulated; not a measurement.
{"formula": "Cu2ZnGeTe4", "space_group": "I-42m", "property": "electric field gradients and quadrupole couplings", "method": {"name": "r²SCAN+rVV10", "program": "dft", "known_error": "In our tests on 74 crystals, 83 quadrupole couplings of various elements lay typically 10% from the measured ones, and within 25% four times in five, though small ones can be far off."}, "notes": ["The gradients are for atoms at rest. Vzz is the tensor's principal value of largest size. A coupling is the size of eQVzz/h, for the isotope's tabulated quadrupole moment Q (Stone, IAEA, INDC(NDS)-0833, 2021).", "Spin–orbit coupling is left out, which can move the gradients at and beside Te. In our tests it moved some heavy elements' by next to nothing, and Bi's in Bi₂Se₃ by over half.", "The remaining notes are on the crystal's structure and ground state.", "r²SCAN+rVV10 puts Cu's and Ag's filled d levels too high, so such a compound's gap is typically 0.6 to 1.1 eV too narrow, and can close."], "caution": "Some of these results are doubtful; see the notes after them.", "structure": {"cell": {"a": 5.996, "c": 11.911}, "sites": [["Cu", "4d", 0, 0.5, 0.25], ["Zn", "2a", 0, 0, 0], ["Ge", "2b", 0, 0, 0.5], ["Te", "8i", 0.2487, 0.2487, 0.3674]], "relaxed_in": "r²SCAN+rVV10", "starting_structure": "a calculated one from the Materials Project"}, "values": {"sites": {"Cu": {"Vzz_1e21_V_per_m2": -0.92, "asymmetry": 0.0, "Vzz_axis": "along c", "isotope": "63Cu", "quadrupole_coupling_size_MHz": 4.91, "highest_NQR_line_MHz": 2.45}, "Zn": {"Vzz_1e21_V_per_m2": 0.62, "asymmetry": 0.0, "isotope": "67Zn", "quadrupole_coupling_size_MHz": 1.82, "highest_NQR_line_MHz": 0.545}, "Ge": {"Vzz_1e21_V_per_m2": 0.36, "asymmetry": 0.0, "isotope": "73Ge", "quadrupole_coupling_size_MHz": 1.69, "highest_NQR_line_MHz": 0.281}, "Te": {"Vzz_1e21_V_per_m2": 43.7, "asymmetry": 0.4}}}, "ground_state": {"method": "r²SCAN+rVV10", "program": "dft", "energy_above_hull_meV_per_atom": 14, "magnetic_order": "none"}, "notes_on_the_results": {"notes": ["By Löwdin's projections, Cu's d orbitals hold 9.82 electrons, and dxy + dx²−y² − (dxz + dyz)/2 − dz² is −0.02, with z along the axis of Vzz. These counts move charge from anions to cations, so they compare only between sites with like neighbours, and to about 0.03 electron. A positive imbalance makes Vzz more positive, but uneven p orbitals, which aren't counted, often outweigh it.", "At Zn, Ge and Te, a coarser mesh of k-points may change the gradient by up to a quarter, or by 0.04 × 10²¹ V/m² where it is small."]}, "run_times": {"this_property": ["r²SCAN+rVV10 single point with electric field gradients, 2 runs (8 atoms): 17 s (2,025 k-points) and 29 s (864 k-points) on 16 vCPUs.", "r²SCAN+rVV10 single point (8 atoms, 432 k-points): 44 s on 4 vCPUs (AMD EPYC).", "Together these used 15 vCPU-minutes."]}}